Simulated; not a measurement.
{"series": "on hydroxylated α-Al₂O₃(0001), with 15.3 bridging OH per nm²: a precursor of Si binds at O–H and loses NMe₂ as HNMe₂", "what_changes": "the rest of the precursor", "about": "These values are gathered from the members' own records, and the series may have further members that aren't given here. A pair of members is compared in the methods that have both. The methods disagree on it if two put it in opposite orders, each by more than any stated margin, and it's otherwise too close to tell if one is within that margin. Signs are counted likewise. A percentage is null where the mean size is within the margin. Agreement between methods doesn't show that they're right.", "quantities": [{"quantity": "the barrier from the lowest earlier minimum on the surface to the saddle, in eV", "methods_and_checks": ["Plane-wave PAW DFT on slabs in VASP 6.6.1, with no zero-point terms. A learned potential proposed the structures, r²SCAN+rVV10 converged them, and any other method is a single point on those. This sort of step missed our check against measurements. Against 4 measured apparent activation energies, of silanes with silica's OH and of water with Al–CH₃, with zero-point terms added, r²SCAN+rVV10 was off by 0.27 eV on average (31% of their mean size), and too low in 2. On the same structures the error was 0.26 eV (30%) in HSE06-D3(BJ), 0.28 eV (33%) in rev-vdW-DF2, 0.48 eV (56%) in RPBE. Of 5 differences over 0.3 eV between those cases, r²SCAN+rVV10 had the right sign in 3, and was off by 0.45 eV (55%) on average. One reference was measured in supercritical CO₂, and one is our slope through two measured rates. No barrier of a metal precursor, or on a nitride, was checked. As a rough test of energies, one molecule's ligand exchanges in r²SCAN+rVV10 released this share of a whole cycle's measured heat, which includes the film's condensation: 72% for Al₂O₃. These checks, and any counts of repeated searches, are from calculations in our DFT code, another code. On our DFT code's structures for 81 cases, VASP's barriers and energies differed from that code's by a mean 0.016 eV in r²SCAN+rVV10 (1.4% of their mean size), by 0.009 eV or less in HSE06-D3(BJ) and RPBE (under 1%), and by 0.031 eV in rev-vdW-DF2 (3%). In the 38 quickest of 64 cases that were repeated whole, r²SCAN+rVV10's values differed by a median 0.013 eV (1%). But three of those searches ended with another path or site, and had values up to fourfold, or 1.5 eV, apart. RPBE has no dispersion term, so can put a state that dispersion binds, as it does a large adsorbed molecule, far too high. The methods' agreement is therefore also counted without it."], "members": [{"member": "Si(NMe₂)₄", "r²SCAN+rVV10": 2.6, "HSE06-D3(BJ)": 2.71, "rev-vdW-DF2": 2.48, "RPBE": 3.71}, {"member": "SiH₂(NMe₂)₂", "r²SCAN+rVV10": 0.61, "HSE06-D3(BJ)": 0.59, "rev-vdW-DF2": 0.56, "RPBE": 0.91}, {"member": "SiMe(NMe₂)₃", "r²SCAN+rVV10": 2.11, "HSE06-D3(BJ)": 2.18, "rev-vdW-DF2": 2.03, "RPBE": 3.19}], "agreement": {"margin": 0.03, "all methods but RPBE": {"on_each_member's_sign": {"agree": 3, "disagree": 0}, "on_each_pair's_order": {"agree": 3, "disagree": 0}}, "all methods": {"on_each_member's_sign": {"agree": 3, "disagree": 0}, "on_each_pair's_order": {"agree": 3, "disagree": 0}}, "HSE06-D3(BJ) against r²SCAN+rVV10": {"on_each_member's_sign": {"agree": 3, "disagree": 0}, "on_each_pair's_order": {"agree": 3, "disagree": 0}, "mean_difference": 0.0533, "mean_absolute_difference_as_percent_of_the_mean_size": 3.8, "mean_absolute_difference_in_changes_between_members_as_percent_of_their_mean_size": 6.5}, "rev-vdW-DF2 against r²SCAN+rVV10": {"on_each_member's_sign": {"agree": 3, "disagree": 0}, "on_each_pair's_order": {"agree": 3, "disagree": 0}, "mean_difference": -0.0833, "mean_absolute_difference_as_percent_of_the_mean_size": 4.7, "mean_absolute_difference_in_changes_between_members_as_percent_of_their_mean_size": 3.5}, "RPBE against r²SCAN+rVV10": {"on_each_member's_sign": {"agree": 3, "disagree": 0}, "on_each_pair's_order": {"agree": 3, "disagree": 0}, "mean_difference": 0.83, "mean_absolute_difference_as_percent_of_the_mean_size": 46.8, "mean_absolute_difference_in_changes_between_members_as_percent_of_their_mean_size": 40.7}}}, {"quantity": "the largest rise on the whole way from the reactants to the products, any desorption included, in eV", "methods_and_checks": ["Plane-wave PAW DFT on slabs in VASP 6.6.1, with no zero-point terms. A learned potential proposed the structures, r²SCAN+rVV10 converged them, and any other method is a single point on those. This sort of step missed our check against measurements. Against 4 measured apparent activation energies, of silanes with silica's OH and of water with Al–CH₃, with zero-point terms added, r²SCAN+rVV10 was off by 0.27 eV on average (31% of their mean size), and too low in 2. On the same structures the error was 0.26 eV (30%) in HSE06-D3(BJ), 0.28 eV (33%) in rev-vdW-DF2, 0.48 eV (56%) in RPBE. Of 5 differences over 0.3 eV between those cases, r²SCAN+rVV10 had the right sign in 3, and was off by 0.45 eV (55%) on average. One reference was measured in supercritical CO₂, and one is our slope through two measured rates. No barrier of a metal precursor, or on a nitride, was checked. As a rough test of energies, one molecule's ligand exchanges in r²SCAN+rVV10 released this share of a whole cycle's measured heat, which includes the film's condensation: 72% for Al₂O₃. These checks, and any counts of repeated searches, are from calculations in our DFT code, another code. On our DFT code's structures for 81 cases, VASP's barriers and energies differed from that code's by a mean 0.016 eV in r²SCAN+rVV10 (1.4% of their mean size), by 0.009 eV or less in HSE06-D3(BJ) and RPBE (under 1%), and by 0.031 eV in rev-vdW-DF2 (3%). In the 38 quickest of 64 cases that were repeated whole, r²SCAN+rVV10's values differed by a median 0.013 eV (1%). But three of those searches ended with another path or site, and had values up to fourfold, or 1.5 eV, apart. RPBE has no dispersion term, so can put a state that dispersion binds, as it does a large adsorbed molecule, far too high. The methods' agreement is therefore also counted without it."], "members": [{"member": "Si(NMe₂)₄", "r²SCAN+rVV10": 2.6, "HSE06-D3(BJ)": 2.71, "rev-vdW-DF2": 2.48, "RPBE": 4.35}, {"member": "SiH₂(NMe₂)₂", "r²SCAN+rVV10": 0.67, "HSE06-D3(BJ)": 0.68, "rev-vdW-DF2": 0.65, "RPBE": 1.53}, {"member": "SiMe(NMe₂)₃", "r²SCAN+rVV10": 2.11, "HSE06-D3(BJ)": 2.18, "rev-vdW-DF2": 2.03, "RPBE": 3.6}], "agreement": {"margin": 0.03, "all methods but RPBE": {"on_each_member's_sign": {"agree": 3, "disagree": 0}, "on_each_pair's_order": {"agree": 3, "disagree": 0}}, "all methods": {"on_each_member's_sign": {"agree": 3, "disagree": 0}, "on_each_pair's_order": {"agree": 3, "disagree": 0}}, "HSE06-D3(BJ) against r²SCAN+rVV10": {"on_each_member's_sign": {"agree": 3, "disagree": 0}, "on_each_pair's_order": {"agree": 3, "disagree": 0}, "mean_difference": 0.0633, "mean_absolute_difference_as_percent_of_the_mean_size": 3.5, "mean_absolute_difference_in_changes_between_members_as_percent_of_their_mean_size": 5.2}, "rev-vdW-DF2 against r²SCAN+rVV10": {"on_each_member's_sign": {"agree": 3, "disagree": 0}, "on_each_pair's_order": {"agree": 3, "disagree": 0}, "mean_difference": -0.0733, "mean_absolute_difference_as_percent_of_the_mean_size": 4.1, "mean_absolute_difference_in_changes_between_members_as_percent_of_their_mean_size": 5.2}, "RPBE against r²SCAN+rVV10": {"on_each_member's_sign": {"agree": 3, "disagree": 0}, "on_each_pair's_order": {"agree": 3, "disagree": 0}, "mean_difference": 1.37, "mean_absolute_difference_as_percent_of_the_mean_size": 76.2, "mean_absolute_difference_in_changes_between_members_as_percent_of_their_mean_size": 46.1}}}, {"quantity": "the saddle's energy from the gas, in eV", "methods_and_checks": ["Plane-wave PAW DFT on slabs in VASP 6.6.1, with no zero-point terms. A learned potential proposed the structures, r²SCAN+rVV10 converged them, and any other method is a single point on those. This sort of step missed our check against measurements. Against 4 measured apparent activation energies, of silanes with silica's OH and of water with Al–CH₃, with zero-point terms added, r²SCAN+rVV10 was off by 0.27 eV on average (31% of their mean size), and too low in 2. On the same structures the error was 0.26 eV (30%) in HSE06-D3(BJ), 0.28 eV (33%) in rev-vdW-DF2, 0.48 eV (56%) in RPBE. Of 5 differences over 0.3 eV between those cases, r²SCAN+rVV10 had the right sign in 3, and was off by 0.45 eV (55%) on average. One reference was measured in supercritical CO₂, and one is our slope through two measured rates. No barrier of a metal precursor, or on a nitride, was checked. As a rough test of energies, one molecule's ligand exchanges in r²SCAN+rVV10 released this share of a whole cycle's measured heat, which includes the film's condensation: 72% for Al₂O₃. These checks, and any counts of repeated searches, are from calculations in our DFT code, another code. On our DFT code's structures for 81 cases, VASP's barriers and energies differed from that code's by a mean 0.016 eV in r²SCAN+rVV10 (1.4% of their mean size), by 0.009 eV or less in HSE06-D3(BJ) and RPBE (under 1%), and by 0.031 eV in rev-vdW-DF2 (3%). In the 38 quickest of 64 cases that were repeated whole, r²SCAN+rVV10's values differed by a median 0.013 eV (1%). But three of those searches ended with another path or site, and had values up to fourfold, or 1.5 eV, apart. RPBE has no dispersion term, so can put a state that dispersion binds, as it does a large adsorbed molecule, far too high. The methods' agreement is therefore also counted without it."], "members": [{"member": "Si(NMe₂)₄", "r²SCAN+rVV10": 1.71, "HSE06-D3(BJ)": 1.76, "rev-vdW-DF2": 1.7, "RPBE": 4.35}, {"member": "SiH₂(NMe₂)₂", "r²SCAN+rVV10": -0.07, "HSE06-D3(BJ)": -0.16, "rev-vdW-DF2": -0.07, "RPBE": 1.53}, {"member": "SiMe(NMe₂)₃", "r²SCAN+rVV10": 1.27, "HSE06-D3(BJ)": 1.28, "rev-vdW-DF2": 1.3, "RPBE": 3.6}], "agreement": {"margin": 0.03, "all methods but RPBE": {"on_each_member's_sign": {"agree": 3, "disagree": 0}, "on_each_pair's_order": {"agree": 3, "disagree": 0}}, "all methods": {"on_each_member's_sign": {"agree": 2, "disagree": 1}, "on_each_pair's_order": {"agree": 3, "disagree": 0}}, "HSE06-D3(BJ) against r²SCAN+rVV10": {"on_each_member's_sign": {"agree": 3, "disagree": 0}, "on_each_pair's_order": {"agree": 3, "disagree": 0}, "mean_difference": -0.01, "mean_absolute_difference_as_percent_of_the_mean_size": 4.9, "mean_absolute_difference_in_changes_between_members_as_percent_of_their_mean_size": 7.9}, "rev-vdW-DF2 against r²SCAN+rVV10": {"on_each_member's_sign": {"agree": 3, "disagree": 0}, "on_each_pair's_order": {"agree": 3, "disagree": 0}, "mean_difference": 0.00667, "mean_absolute_difference_as_percent_of_the_mean_size": 1.3, "mean_absolute_difference_in_changes_between_members_as_percent_of_their_mean_size": 2.2}, "RPBE against r²SCAN+rVV10": {"on_each_member's_sign": {"agree": 2, "disagree": 1}, "on_each_pair's_order": {"agree": 3, "disagree": 0}, "mean_difference": 2.19, "mean_absolute_difference_as_percent_of_the_mean_size": 215.4, "mean_absolute_difference_in_changes_between_members_as_percent_of_their_mean_size": 58.4}}}, {"quantity": "the adsorption energy, in eV", "methods_and_checks": ["Plane-wave PAW DFT on slabs in VASP 6.6.1, with no zero-point terms. A learned potential proposed the structures, r²SCAN+rVV10 converged them, and any other method is a single point on those. This sort of step missed our check against measurements. Against 4 measured apparent activation energies, of silanes with silica's OH and of water with Al–CH₃, with zero-point terms added, r²SCAN+rVV10 was off by 0.27 eV on average (31% of their mean size), and too low in 2. On the same structures the error was 0.26 eV (30%) in HSE06-D3(BJ), 0.28 eV (33%) in rev-vdW-DF2, 0.48 eV (56%) in RPBE. Of 5 differences over 0.3 eV between those cases, r²SCAN+rVV10 had the right sign in 3, and was off by 0.45 eV (55%) on average. One reference was measured in supercritical CO₂, and one is our slope through two measured rates. No barrier of a metal precursor, or on a nitride, was checked. As a rough test of energies, one molecule's ligand exchanges in r²SCAN+rVV10 released this share of a whole cycle's measured heat, which includes the film's condensation: 72% for Al₂O₃. These checks, and any counts of repeated searches, are from calculations in our DFT code, another code. On our DFT code's structures for 81 cases, VASP's barriers and energies differed from that code's by a mean 0.016 eV in r²SCAN+rVV10 (1.4% of their mean size), by 0.009 eV or less in HSE06-D3(BJ) and RPBE (under 1%), and by 0.031 eV in rev-vdW-DF2 (3%). In the 38 quickest of 64 cases that were repeated whole, r²SCAN+rVV10's values differed by a median 0.013 eV (1%). But three of those searches ended with another path or site, and had values up to fourfold, or 1.5 eV, apart. RPBE has no dispersion term, so can put a state that dispersion binds, as it does a large adsorbed molecule, far too high. The methods' agreement is therefore also counted without it."], "members": [{"member": "Si(NMe₂)₄", "r²SCAN+rVV10": -0.88, "HSE06-D3(BJ)": -0.95, "rev-vdW-DF2": -0.78, "RPBE": 0.64}, {"member": "SiH₂(NMe₂)₂", "r²SCAN+rVV10": -0.68, "HSE06-D3(BJ)": -0.75, "rev-vdW-DF2": -0.63, "RPBE": 0.62}, {"member": "SiMe(NMe₂)₃", "r²SCAN+rVV10": -0.84, "HSE06-D3(BJ)": -0.9, "rev-vdW-DF2": -0.73, "RPBE": 0.41}], "agreement": {"margin": 0.03, "all methods but RPBE": {"on_each_member's_sign": {"agree": 3, "disagree": 0}, "on_each_pair's_order": {"agree": 3, "disagree": 0}}, "all methods": {"on_each_member's_sign": {"agree": 0, "disagree": 3}, "on_each_pair's_order": {"agree": 1, "disagree": 1, "too_close_to_tell": 1}}, "HSE06-D3(BJ) against r²SCAN+rVV10": {"on_each_member's_sign": {"agree": 3, "disagree": 0}, "on_each_pair's_order": {"agree": 3, "disagree": 0}, "mean_difference": -0.0667, "mean_absolute_difference_as_percent_of_the_mean_size": 8.3, "mean_absolute_difference_in_changes_between_members_as_percent_of_their_mean_size": 5.0}, "rev-vdW-DF2 against r²SCAN+rVV10": {"on_each_member's_sign": {"agree": 3, "disagree": 0}, "on_each_pair's_order": {"agree": 3, "disagree": 0}, "mean_difference": 0.0867, "mean_absolute_difference_as_percent_of_the_mean_size": 10.8, "mean_absolute_difference_in_changes_between_members_as_percent_of_their_mean_size": 30.0}, "RPBE against r²SCAN+rVV10": {"on_each_member's_sign": {"agree": 0, "disagree": 3}, "on_each_pair's_order": {"agree": 1, "disagree": 1, "too_close_to_tell": 1}, "mean_difference": 1.36, "mean_absolute_difference_as_percent_of_the_mean_size": 169.6, "mean_absolute_difference_in_changes_between_members_as_percent_of_their_mean_size": 135.0}}}, {"quantity": "the reaction energy, in eV", "methods_and_checks": ["Plane-wave PAW DFT on slabs in VASP 6.6.1, with no zero-point terms. A learned potential proposed the structures, r²SCAN+rVV10 converged them, and any other method is a single point on those. This sort of step missed our check against measurements. Against 4 measured apparent activation energies, of silanes with silica's OH and of water with Al–CH₃, with zero-point terms added, r²SCAN+rVV10 was off by 0.27 eV on average (31% of their mean size), and too low in 2. On the same structures the error was 0.26 eV (30%) in HSE06-D3(BJ), 0.28 eV (33%) in rev-vdW-DF2, 0.48 eV (56%) in RPBE. Of 5 differences over 0.3 eV between those cases, r²SCAN+rVV10 had the right sign in 3, and was off by 0.45 eV (55%) on average. One reference was measured in supercritical CO₂, and one is our slope through two measured rates. No barrier of a metal precursor, or on a nitride, was checked. As a rough test of energies, one molecule's ligand exchanges in r²SCAN+rVV10 released this share of a whole cycle's measured heat, which includes the film's condensation: 72% for Al₂O₃. These checks, and any counts of repeated searches, are from calculations in our DFT code, another code. On our DFT code's structures for 81 cases, VASP's barriers and energies differed from that code's by a mean 0.016 eV in r²SCAN+rVV10 (1.4% of their mean size), by 0.009 eV or less in HSE06-D3(BJ) and RPBE (under 1%), and by 0.031 eV in rev-vdW-DF2 (3%). In the 38 quickest of 64 cases that were repeated whole, r²SCAN+rVV10's values differed by a median 0.013 eV (1%). But three of those searches ended with another path or site, and had values up to fourfold, or 1.5 eV, apart. RPBE has no dispersion term, so can put a state that dispersion binds, as it does a large adsorbed molecule, far too high. The methods' agreement is therefore also counted without it."], "members": [{"member": "Si(NMe₂)₄", "r²SCAN+rVV10": -0.6, "HSE06-D3(BJ)": -0.69, "rev-vdW-DF2": -0.49, "RPBE": 0.97}, {"member": "SiH₂(NMe₂)₂", "r²SCAN+rVV10": -0.97, "HSE06-D3(BJ)": -1.07, "rev-vdW-DF2": -0.91, "RPBE": -0.2}, {"member": "SiMe(NMe₂)₃", "r²SCAN+rVV10": -0.89, "HSE06-D3(BJ)": -0.99, "rev-vdW-DF2": -0.8, "RPBE": 0.5}], "agreement": {"margin": 0.03, "all methods but RPBE": {"on_each_member's_sign": {"agree": 3, "disagree": 0}, "on_each_pair's_order": {"agree": 3, "disagree": 0}}, "all methods": {"on_each_member's_sign": {"agree": 1, "disagree": 2}, "on_each_pair's_order": {"agree": 3, "disagree": 0}}, "HSE06-D3(BJ) against r²SCAN+rVV10": {"on_each_member's_sign": {"agree": 3, "disagree": 0}, "on_each_pair's_order": {"agree": 3, "disagree": 0}, "mean_difference": -0.0967, "mean_absolute_difference_as_percent_of_the_mean_size": 11.8, "mean_absolute_difference_in_changes_between_members_as_percent_of_their_mean_size": 2.7}, "rev-vdW-DF2 against r²SCAN+rVV10": {"on_each_member's_sign": {"agree": 3, "disagree": 0}, "on_each_pair's_order": {"agree": 3, "disagree": 0}, "mean_difference": 0.0867, "mean_absolute_difference_as_percent_of_the_mean_size": 10.6, "mean_absolute_difference_in_changes_between_members_as_percent_of_their_mean_size": 13.5}, "RPBE against r²SCAN+rVV10": {"on_each_member's_sign": {"agree": 1, "disagree": 2}, "on_each_pair's_order": {"agree": 3, "disagree": 0}, "mean_difference": 1.24, "mean_absolute_difference_as_percent_of_the_mean_size": 151.6, "mean_absolute_difference_in_changes_between_members_as_percent_of_their_mean_size": 216.2}}}]}